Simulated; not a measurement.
{"series": "A molecule breaks one of a surface atom's bonds (the proton's relay: none; the surface: Si(100)-(2×1), with one Cl on each dimer atom; the site: 1; the bond: to *Ge (a back bond); the atom's end groups: Cl; the atom's bonds to the solid: 3; the atom's replaced neighbours: 3 Ge)", "what_changes": "the etchant", "about": "These values are gathered from the members' own records, and the series may have further members that aren't given here. A pair of members is compared in the methods that have both. The methods disagree on it if two put it in opposite orders, each by more than any stated margin, and it's otherwise too close to tell if one is within that margin. Signs are counted likewise. A percentage is null where the mean size is within the margin. Agreement between methods doesn't show that they're right.", "quantities": [{"quantity": "the adsorption energy, in eV", "methods_and_checks": ["Plane-wave PAW DFT on slabs in VASP 6.6.1, with no zero-point terms. A learned potential proposed the structures, r²SCAN+rVV10 converged them, and any other method is a single point on those. Where 17 saddles from the same search were set against experiments, mostly for small molecules on silicon and metals, r²SCAN+rVV10's energy from the gas was off by 0.38 eV on average (70% of their mean size), and too low in 16. Against seven measured activation energies of eliminations from silanes, halodisilanes and germanes in the gas, r²SCAN+rVV10 with zero-point terms was off by 0.18 eV on average (8%), and missed our mark on the changes between like reactions (0.28 eV off, or about 100% of their mean size). On those molecules ωB97M-V (7%) and CCSD(T) (5%) met our marks. The highest step of one atom's removal didn't predict the measured activation energies of eight whole etches of Si and SiO₂, and missed our mark. Three of those, all by halogens or their atoms, had a stage for which no path to a stable product was found, and the other five were off by 0.8 eV on average (about 80%). These checks, and any counts of repeated searches, are from calculations in our DFT code, another code. The quickest 26 of 28 steps that were searched afresh in both codes had the same sort of outcome, though in one a search found only a part of the path. Their r²SCAN+rVV10 barriers and other energies differed by a mean 0.018 eV (under 2%), and by at most 0.05 eV but for two reaction energies (0.13 and 0.28 eV), whose searches probably found different products. The other 2 weren't compared. RPBE has no dispersion term, so can put a state that dispersion binds, as it does a large adsorbed molecule, far too high. The methods' agreement is therefore also counted without it."], "members": [{"member": "Cl₂", "note": "Its own record lists a doubt. A search for the etchant's first reaction there has a record of its own.", "r²SCAN+rVV10": -0.18, "HSE06-D3(BJ)": -0.19, "rev-vdW-DF2": -0.17, "RPBE": 0.1}, {"member": "HCl", "note": "Its own record lists a doubt.", "r²SCAN+rVV10": -0.19, "HSE06-D3(BJ)": -0.19, "rev-vdW-DF2": -0.17, "RPBE": 0.05}], "agreement": {"margin": 0.03, "all methods but RPBE": {"on_each_member's_sign": {"agree": 2, "disagree": 0}, "on_each_pair's_order": {"agree": 0, "disagree": 0, "too_close_to_tell": 1}}, "all methods": {"on_each_member's_sign": {"agree": 0, "disagree": 2}, "on_each_pair's_order": {"agree": 0, "disagree": 0, "too_close_to_tell": 1}}, "HSE06-D3(BJ) against r²SCAN+rVV10": {"on_each_member's_sign": {"agree": 2, "disagree": 0}, "on_each_pair's_order": {"agree": 0, "disagree": 0, "too_close_to_tell": 1}, "mean_difference": -0.005, "mean_absolute_difference_as_percent_of_the_mean_size": 2.7, "mean_absolute_difference_in_changes_between_members_as_percent_of_their_mean_size": null}, "rev-vdW-DF2 against r²SCAN+rVV10": {"on_each_member's_sign": {"agree": 2, "disagree": 0}, "on_each_pair's_order": {"agree": 0, "disagree": 0, "too_close_to_tell": 1}, "mean_difference": 0.015, "mean_absolute_difference_as_percent_of_the_mean_size": 8.1, "mean_absolute_difference_in_changes_between_members_as_percent_of_their_mean_size": null}, "RPBE against r²SCAN+rVV10": {"on_each_member's_sign": {"agree": 0, "disagree": 2}, "on_each_pair's_order": {"agree": 0, "disagree": 0, "too_close_to_tell": 1}, "mean_difference": 0.26, "mean_absolute_difference_as_percent_of_the_mean_size": 140.5, "mean_absolute_difference_in_changes_between_members_as_percent_of_their_mean_size": null}}}, {"quantity": "the reaction energy, in eV", "methods_and_checks": ["Plane-wave PAW DFT on slabs in VASP 6.6.1, with no zero-point terms. A learned potential proposed the structures, r²SCAN+rVV10 converged them, and any other method is a single point on those. Where 17 saddles from the same search were set against experiments, mostly for small molecules on silicon and metals, r²SCAN+rVV10's energy from the gas was off by 0.38 eV on average (70% of their mean size), and too low in 16. Against seven measured activation energies of eliminations from silanes, halodisilanes and germanes in the gas, r²SCAN+rVV10 with zero-point terms was off by 0.18 eV on average (8%), and missed our mark on the changes between like reactions (0.28 eV off, or about 100% of their mean size). On those molecules ωB97M-V (7%) and CCSD(T) (5%) met our marks. The highest step of one atom's removal didn't predict the measured activation energies of eight whole etches of Si and SiO₂, and missed our mark. Three of those, all by halogens or their atoms, had a stage for which no path to a stable product was found, and the other five were off by 0.8 eV on average (about 80%). These checks, and any counts of repeated searches, are from calculations in our DFT code, another code. The quickest 26 of 28 steps that were searched afresh in both codes had the same sort of outcome, though in one a search found only a part of the path. Their r²SCAN+rVV10 barriers and other energies differed by a mean 0.018 eV (under 2%), and by at most 0.05 eV but for two reaction energies (0.13 and 0.28 eV), whose searches probably found different products. The other 2 weren't compared. RPBE has no dispersion term, so can put a state that dispersion binds, as it does a large adsorbed molecule, far too high. The methods' agreement is therefore also counted without it."], "members": [{"member": "Cl₂", "note": "Its own record lists a doubt. A search for the etchant's first reaction there has a record of its own.", "r²SCAN+rVV10": -1.39, "HSE06-D3(BJ)": -1.25, "rev-vdW-DF2": -1.32, "RPBE": 0.07}, {"member": "HCl", "note": "Its own record lists a doubt.", "r²SCAN+rVV10": 0.22, "HSE06-D3(BJ)": 0.29, "rev-vdW-DF2": 0.22, "RPBE": 1.01}], "agreement": {"margin": 0.03, "all methods but RPBE": {"on_each_member's_sign": {"agree": 2, "disagree": 0}, "on_each_pair's_order": {"agree": 1, "disagree": 0}}, "all methods": {"on_each_member's_sign": {"agree": 1, "disagree": 1}, "on_each_pair's_order": {"agree": 1, "disagree": 0}}, "HSE06-D3(BJ) against r²SCAN+rVV10": {"on_each_member's_sign": {"agree": 2, "disagree": 0}, "on_each_pair's_order": {"agree": 1, "disagree": 0}, "mean_difference": 0.105, "mean_absolute_difference_as_percent_of_the_mean_size": 13.0, "mean_absolute_difference_in_changes_between_members_as_percent_of_their_mean_size": 4.3}, "rev-vdW-DF2 against r²SCAN+rVV10": {"on_each_member's_sign": {"agree": 2, "disagree": 0}, "on_each_pair's_order": {"agree": 1, "disagree": 0}, "mean_difference": 0.035, "mean_absolute_difference_as_percent_of_the_mean_size": 4.3, "mean_absolute_difference_in_changes_between_members_as_percent_of_their_mean_size": 4.3}, "RPBE against r²SCAN+rVV10": {"on_each_member's_sign": {"agree": 1, "disagree": 1}, "on_each_pair's_order": {"agree": 1, "disagree": 0}, "mean_difference": 1.12, "mean_absolute_difference_as_percent_of_the_mean_size": 139.8, "mean_absolute_difference_in_changes_between_members_as_percent_of_their_mean_size": 41.6}}}]}